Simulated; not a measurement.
{"material": "amorphous Al₀.₆La₀.₄O₁.₅ on GaN", "family": "amorphous insulators on GaN and silicon carbide", "design": {"channel": "GaN", "host": "Al", "guest": "La", "share": 0.4, "nitrogen": 0}, "what": "one periodic stack of amorphous Al₀.₆La₀.₄O₁.₅ and GaN(0001), with two interfaces", "formula": "Al28Ga120La18H18N120O78", "method": "Quenched from the melt with the learned potential PET-MAD, and partly relaxed in r²SCAN with the channel's inner planes held. The barriers use this stack's line-up, HSE06 edges for the channel, and dielectric-dependent PBE0 edges for the vibrating glass. The channel is two mirrored halves, whose backs are capped with hydrogen and face each other across a gap.", "check_against_measurements": {"summary": "Barriers for holes were compared with 18 photoemission values from three groups, mostly of simple oxides on GaN. A change of insulator within one group's values was 0.63 eV off, against 1.03 eV for predicting no change, but among the metal oxides alone it was hardly better than predicting no change. Barriers for electrons failed the same check (1.6 eV off, no better than no change), and oxynitrides, the interface's own dipole and the other properties are unchecked.", "properties": {"barrier for holes": {"bar": "missed, with an error in a change of 0.63 eV, where 0.5 was allowed and predicting no change gives 1.03", "least_change_taken_as_resolved": "0.65 eV"}}, "failed": {"barrier for electrons": "an error in a change of 1.63 eV, against a bar of 0.50 and 1.60 for predicting no change"}}, "known_limit": "Against 12 measured cases on GaN and SiC, ten of this method's conduction edges were within about 0.8 eV, as often high as low. MgO's was about 3 eV too low, and that of an oxide of Al and Ti 1.5 eV too high. So a change in the barrier for electrons between insulators was no better than predicting none.", "caveats": ["By our own rule, a cell is partly crystallised if its cations' strongest Bragg peak is over half a perfect crystal's. Glassy ones have 0.15 to 0.4 of it, and some lie between.", "The hybrid's gaps of these glasses can miss those of real films by about 2 eV either way. Silica's is 9.9 eV against a measured 8.9 (Afanas'ev and Stesmans, 2000), and MgO's barriers on GaN are 2.3 eV for holes and 0.1 for electrons, against a measured 1.2 and 2.8 (Supardan and colleagues, 2019)."], "against_photoemission": "This very pair wasn't compared. In the check's Al₂O₃ on GaN, the insulator's conduction edge over the channel's valence edge is 0.13 eV above the median of 3 series of measurements (whose values span 0.8 eV), and the barrier for holes is within 0.1 eV of the median of 2 series of measurements (whose values span 0.8 eV). In the check's Al₀.₆₄Ti₀.₃₆O₁.₆₈ on GaN, the insulator's conduction edge over the channel's valence edge is 1.55 eV above one group's measured value, and the barrier for holes is 0.66 eV above one group's measured value. This design may miss by another amount.", "quench_ps": 13.8, "partly_crystallised": false, "strongest_bragg_peak_of_the_cations": 0.195, "barriers_ev": {"electrons": 2.156, "holes": 1.011}, "r2scan_gap_at_one_k_point_ev": 2.224, "largest_force_left_ev_angstrom": 0.017, "structure_from_learned_potential": {"lattice_angstrom": [[9.567, 5.524, 0.0], [-9.567, 5.524, 0.0], [0.0, 0.0, 46.598]], "sites_fractional": [["Ga", 0.0071, 0.5022, 0.6002], ["Ga", 0.1634, 0.8334, 0.6015], ["Ga", 1.0, 0.0046, 0.6018], ["Ga", 0.1623, 0.3339, 0.6023], ["Ga", 0.3343, 0.672, 0.6045], ["Ga", 0.3305, 0.1685, 0.6008], ["Ga", 0.5013, 0.5032, 0.6059], ["Ga", 0.6743, 0.8364, 0.602], ["Ga", 0.4979, 0.003, 0.5999], ["Ga", 0.6685, 0.3338, 0.6015], ["Ga", 0.836, 0.6619, 0.602], ["Ga", 0.8317, 0.167, 0.5997], ["N", 0.1715, 0.673, 0.5878], ["N", 0.3296, 0.001, 0.5876], ["N", 0.1668, 0.17, 0.5878], ["N", 0.3335, 0.5027, 0.5907], ["N", 0.5046, 0.8369, 0.5894], ["N", 0.5007, 0.3359, 0.5901], ["N", 0.6685, 0.6653, 0.5895], ["N", 0.835, 0.0025, 0.5873], ["N", 0.6653, 0.1681, 0.5872], ["N", 0.8356, 0.4971, 0.5876], ["N", 0.9976, 0.8348, 0.5889], ["N", 0.9981, 0.3314, 0.587], ["Ga", 0.1681, 0.6679, 0.5462], ["Ga", 0.3324, 0.9998, 0.5459], ["Ga", 0.1663, 0.1672, 0.5461], ["Ga", 0.3337, 0.5006, 0.5477], ["Ga", 0.5005, 0.8332, 0.5468], ["Ga", 0.5002, 0.3344, 0.547], ["Ga", 0.6666, 0.6659, 0.5471], ["Ga", 0.8335, 0.9999, 0.5458], ["Ga", 0.6667, 0.1671, 0.5456], ["Ga", 0.8338, 0.4996, 0.546], ["Ga", 0.9996, 0.8335, 0.5466], ["Ga", 0.0001, 0.333, 0.5457], ["N", 0.0, 0.5, 0.5326], ["N", 0.1667, 0.8333, 0.5326], ["N", 0.0, 0.0, 0.5326], ["N", 0.1667, 0.3333, 0.5326], ["N", 0.3333, 0.6667, 0.5326], ["N", 0.3333, 0.1667, 0.5326], ["N", 0.5, 0.5, 0.5326], ["N", 0.6667, 0.8333, 0.5326], ["N", 0.5, 0.0, 0.5326], ["N", 0.6667, 0.3333, 0.5326], ["N", 0.8333, 0.6667, 0.5326], ["N", 0.8333, 0.1667, 0.5326], ["Ga", 0.0, 0.5, 0.4906], ["Ga", 0.1667, 0.8333, 0.4906], ["Ga", 0.0, 0.0, 0.4906], ["Ga", 0.1667, 0.3333, 0.4906], ["Ga", 0.3333, 0.6667, 0.4906], ["Ga", 0.3333, 0.1667, 0.4906], ["Ga", 0.5, 0.5, 0.4906], ["Ga", 0.6667, 0.8333, 0.4906], ["Ga", 0.5, 0.0, 0.4906], ["Ga", 0.6667, 0.3333, 0.4906], ["Ga", 0.8333, 0.6667, 0.4906], ["Ga", 0.8333, 0.1667, 0.4906], ["N", 0.1667, 0.6667, 0.4769], ["N", 0.3333, 1.0, 0.4769], ["N", 0.1667, 0.1667, 0.4769], ["N", 0.3333, 0.5, 0.4769], ["N", 0.5, 0.8333, 0.4769], ["N", 0.5, 0.3333, 0.4769], ["N", 0.6667, 0.6667, 0.4769], ["N", 0.8333, 1.0, 0.4769], ["N", 0.6667, 0.1667, 0.4769], ["N", 0.8333, 0.5, 0.4769], ["N", 0.0, 0.8333, 0.4769], ["N", 1.0, 0.3333, 0.4769], ["Ga", 0.1667, 0.6667, 0.4349], ["Ga", 0.3333, 1.0, 0.4349], ["Ga", 0.1667, 0.1667, 0.4349], ["Ga", 0.3333, 0.5, 0.4349], ["Ga", 0.5, 0.8333, 0.4349], ["Ga", 0.5, 0.3333, 0.4349], ["Ga", 0.6667, 0.6667, 0.4349], ["Ga", 0.8333, 1.0, 0.4349], ["Ga", 0.6667, 0.1667, 0.4349], ["Ga", 0.8333, 0.5, 0.4349], ["Ga", 0.0, 0.8333, 0.4349], ["Ga", 1.0, 0.3333, 0.4349], ["N", 0.0, 0.5, 0.4212], ["N", 0.1667, 0.8333, 0.4212], ["N", 0.0, 0.0, 0.4212], ["N", 0.1667, 0.3333, 0.4212], ["N", 0.3333, 0.6667, 0.4212], ["N", 0.3333, 0.1667, 0.4212], ["N", 0.5, 0.5, 0.4212], ["N", 0.6667, 0.8333, 0.4212], ["N", 0.5, 0.0, 0.4212], ["N", 0.6667, 0.3333, 0.4212], ["N", 0.8333, 0.6667, 0.4212], ["N", 0.8333, 0.1667, 0.4212], ["Ga", 0.0, 0.5, 0.3792], ["Ga", 0.1667, 0.8333, 0.3792], ["Ga", 0.0, 0.0, 0.3792], ["Ga", 0.1667, 0.3333, 0.3792], ["Ga", 0.3333, 0.6667, 0.3792], ["Ga", 0.3333, 0.1667, 0.3792], ["Ga", 0.5, 0.5, 0.3792], ["Ga", 0.6667, 0.8333, 0.3792], ["Ga", 0.5, 0.0, 0.3792], ["Ga", 0.6667, 0.3333, 0.3792], ["Ga", 0.8333, 0.6667, 0.3792], ["Ga", 0.8333, 0.1667, 0.3792], ["N", 0.1667, 0.6667, 0.3654], ["N", 0.3333, 1.0, 0.3654], ["N", 0.1667, 0.1667, 0.3654], ["N", 0.3333, 0.5, 0.3654], ["N", 0.5, 0.8333, 0.3654], ["N", 0.5, 0.3333, 0.3654], ["N", 0.6667, 0.6667, 0.3654], ["N", 0.8333, 1.0, 0.3654], ["N", 0.6667, 0.1667, 0.3654], ["N", 0.8333, 0.5, 0.3654], ["N", 0.0, 0.8333, 0.3654], ["N", 1.0, 0.3333, 0.3654], ["H", 0.3333, 1.0, 0.3436], ["H", 0.1667, 0.1667, 0.3436], ["H", 0.3333, 0.5, 0.3436], ["H", 0.5, 0.8333, 0.3436], ["H", 0.6667, 0.6667, 0.3436], ["H", 0.6667, 0.1667, 0.3436], ["H", 0.8333, 0.5, 0.3436], ["H", 0.0, 0.8333, 0.3436], ["H", 1.0, 0.3333, 0.3436], ["Ga", 0.9994, 0.5029, 0.0002], ["Ga", 0.1663, 0.833, 0.0022], ["Ga", 0.001, 0.9985, 0.0023], ["Ga", 0.167, 0.3349, 0.9982], ["Ga", 0.3336, 0.6674, 0.9993], ["Ga", 0.3322, 0.1644, 0.0017], ["Ga", 0.4991, 0.496, 0.0014], ["Ga", 0.6651, 0.8253, 0.0008], ["Ga", 0.5015, 0.9952, 0.9988], ["Ga", 0.6709, 0.3292, 0.0005], ["Ga", 0.8294, 0.6617, 0.001], ["Ga", 0.8341, 0.161, 0.0006], ["N", 0.1662, 0.6661, 0.0144], ["N", 0.3358, 0.9989, 0.0137], ["N", 0.1657, 0.168, 0.0144], ["N", 0.333, 0.5, 0.0134], ["N", 0.5014, 0.8306, 0.0136], ["N", 0.5025, 0.3291, 0.0134], ["N", 0.6639, 0.6609, 0.015], ["N", 0.8325, 0.995, 0.0143], ["N", 0.6679, 0.1623, 0.014], ["N", 0.8326, 0.4971, 0.0146], ["N", 0.9972, 0.8294, 0.0142], ["N", 0.9995, 0.3334, 0.012], ["Ga", 0.1669, 0.6663, 0.056], ["Ga", 0.3345, 0.0001, 0.0559], ["Ga", 0.1667, 0.1677, 0.0561], ["Ga", 0.333, 0.5003, 0.0554], ["Ga", 0.5, 0.833, 0.0555], ["Ga", 0.5009, 0.333, 0.0559], ["Ga", 0.6663, 0.6661, 0.0564], ["Ga", 0.8328, 0.9993, 0.0562], ["Ga", 0.6667, 0.1659, 0.0557], ["Ga", 0.8334, 0.4996, 0.0561], ["Ga", 0.9993, 0.8324, 0.0563], ["Ga", 0.0004, 0.3335, 0.0551], ["N", 0.0, 0.5, 0.0695], ["N", 0.1667, 0.8333, 0.0695], ["N", 0.0, 0.0, 0.0695], ["N", 0.1667, 0.3333, 0.0695], ["N", 0.3333, 0.6667, 0.0695], ["N", 0.3333, 0.1667, 0.0695], ["N", 0.5, 0.5, 0.0695], ["N", 0.6667, 0.8333, 0.0695], ["N", 0.5, 0.0, 0.0695], ["N", 0.6667, 0.3333, 0.0695], ["N", 0.8333, 0.6667, 0.0695], ["N", 0.8333, 0.1667, 0.0695], ["Ga", 0.0, 0.5, 0.1115], ["Ga", 0.1667, 0.8333, 0.1115], ["Ga", 0.0, 0.0, 0.1115], ["Ga", 0.1667, 0.3333, 0.1115], ["Ga", 0.3333, 0.6667, 0.1115], ["Ga", 0.3333, 0.1667, 0.1115], ["Ga", 0.5, 0.5, 0.1115], ["Ga", 0.6667, 0.8333, 0.1115], ["Ga", 0.5, 0.0, 0.1115], ["Ga", 0.6667, 0.3333, 0.1115], ["Ga", 0.8333, 0.6667, 0.1115], ["Ga", 0.8333, 0.1667, 0.1115], ["N", 0.1667, 0.6667, 0.1252], ["N", 0.3333, 1.0, 0.1252], ["N", 0.1667, 0.1667, 0.1252], ["N", 0.3333, 0.5, 0.1252], ["N", 0.5, 0.8333, 0.1252], ["N", 0.5, 0.3333, 0.1252], ["N", 0.6667, 0.6667, 0.1252], ["N", 0.8333, 1.0, 0.1252], ["N", 0.6667, 0.1667, 0.1252], ["N", 0.8333, 0.5, 0.1252], ["N", 0.0, 0.8333, 0.1252], ["N", 1.0, 0.3333, 0.1252], ["Ga", 0.1667, 0.6667, 0.1672], ["Ga", 0.3333, 1.0, 0.1672], ["Ga", 0.1667, 0.1667, 0.1672], ["Ga", 0.3333, 0.5, 0.1672], ["Ga", 0.5, 0.8333, 0.1672], ["Ga", 0.5, 0.3333, 0.1672], ["Ga", 0.6667, 0.6667, 0.1672], ["Ga", 0.8333, 1.0, 0.1672], ["Ga", 0.6667, 0.1667, 0.1672], ["Ga", 0.8333, 0.5, 0.1672], ["Ga", 0.0, 0.8333, 0.1672], ["Ga", 1.0, 0.3333, 0.1672], ["N", 0.0, 0.5, 0.1809], ["N", 0.1667, 0.8333, 0.1809], ["N", 0.0, 0.0, 0.1809], ["N", 0.1667, 0.3333, 0.1809], ["N", 0.3333, 0.6667, 0.1809], ["N", 0.3333, 0.1667, 0.1809], ["N", 0.5, 0.5, 0.1809], ["N", 0.6667, 0.8333, 0.1809], ["N", 0.5, 0.0, 0.1809], ["N", 0.6667, 0.3333, 0.1809], ["N", 0.8333, 0.6667, 0.1809], ["N", 0.8333, 0.1667, 0.1809], ["Ga", 0.0, 0.5, 0.2229], ["Ga", 0.1667, 0.8333, 0.2229], ["Ga", 0.0, 0.0, 0.2229], ["Ga", 0.1667, 0.3333, 0.2229], ["Ga", 0.3333, 0.6667, 0.2229], ["Ga", 0.3333, 0.1667, 0.2229], ["Ga", 0.5, 0.5, 0.2229], ["Ga", 0.6667, 0.8333, 0.2229], ["Ga", 0.5, 0.0, 0.2229], ["Ga", 0.6667, 0.3333, 0.2229], ["Ga", 0.8333, 0.6667, 0.2229], ["Ga", 0.8333, 0.1667, 0.2229], ["N", 0.1667, 0.6667, 0.2367], ["N", 0.3333, 1.0, 0.2367], ["N", 0.1667, 0.1667, 0.2367], ["N", 0.3333, 0.5, 0.2367], ["N", 0.5, 0.8333, 0.2367], ["N", 0.5, 0.3333, 0.2367], ["N", 0.6667, 0.6667, 0.2367], ["N", 0.8333, 1.0, 0.2367], ["N", 0.6667, 0.1667, 0.2367], ["N", 0.8333, 0.5, 0.2367], ["N", 0.0, 0.8333, 0.2367], ["N", 1.0, 0.3333, 0.2367], ["H", 0.3333, 1.0, 0.2586], ["H", 0.1667, 0.1667, 0.2586], ["H", 0.3333, 0.5, 0.2586], ["H", 0.5, 0.8333, 0.2586], ["H", 0.6667, 0.6667, 0.2586], ["H", 0.6667, 0.1667, 0.2586], ["H", 0.8333, 0.5, 0.2586], ["H", 0.0, 0.8333, 0.2586], ["H", 1.0, 0.3333, 0.2586], ["O", 0.2994, 0.1483, 0.6419], ["La", 0.8848, 0.5763, 0.7345], ["O", 0.0924, 0.1908, 0.8876], ["Al", 0.8973, 0.2971, 0.7647], ["O", 0.3363, 0.3144, 0.9108], ["O", 0.2629, 0.3424, 0.8373], ["La", 0.5221, 0.7029, 0.6714], ["Al", 0.8387, 0.9733, 0.9478], ["O", 0.0916, 0.0644, 0.6929], ["Al", 0.0372, 0.3696, 0.662], ["La", 0.9359, 0.8272, 0.6728], ["O", 0.8843, 0.455, 0.9101], ["Al", 0.8143, 0.5362, 0.8875], ["Al", 0.7878, 0.0089, 0.6627], ["O", 0.1883, 0.3483, 0.9588], ["O", 0.9335, 0.2032, 0.6873], ["O", 0.1284, 0.9435, 0.7888], ["Al", 0.8198, 0.4908, 0.943], ["La", 0.2657, 0.5655, 0.8219], ["Al", 0.5969, 0.7671, 0.8312], ["O", 0.4875, 0.0564, 0.6385], ["O", 0.4186, 0.9115, 0.8826], ["O", 0.7383, 0.5282, 0.6906], ["Al", 0.184, 0.3473, 0.7655], ["O", 0.4462, 0.0486, 0.8165], ["Al", 0.6826, 0.1544, 0.9462], ["O", 0.3175, 0.6961, 0.9614], ["O", 0.7244, 0.5962, 0.7652], ["O", 0.7162, 0.8497, 0.6411], ["La", 0.1809, 0.8163, 0.8729], ["O", 0.6852, 0.3285, 0.6428], ["La", 0.9084, 0.9282, 0.8724], ["O", 0.2991, 0.1623, 0.9621], ["Al", 0.1483, 0.7929, 0.7917], ["O", 0.3717, 0.7425, 0.7109], ["O", 0.699, 0.9241, 0.8504], ["O", 0.4824, 0.7923, 0.8079], ["O", 0.3963, 0.2088, 0.8683], ["O", 0.1425, 0.0071, 0.8573], ["O", 0.1203, 0.2925, 0.6412], ["O", 0.3317, 0.9951, 0.6904], ["O", 0.0443, 0.7575, 0.7074], ["O", 0.4604, 0.6284, 0.8504], ["O", 0.823, 0.1244, 0.9603], ["O", 0.9707, 0.9928, 0.7438], ["La", 0.5248, 0.845, 0.9156], ["La", 0.8802, 0.842, 0.7818], ["Al", 0.9571, 0.0856, 0.7135], ["O", 0.0551, 0.5023, 0.6374], ["La", 0.0734, 0.4143, 0.9114], ["O", 0.7166, 0.3219, 0.9609], ["La", 0.4925, 0.4656, 0.8762], ["O", 0.9347, 0.3988, 0.7339], ["Al", 0.3214, 0.007, 0.6535], ["O", 0.9611, 0.1284, 0.8377], ["O", 0.4482, 0.2402, 0.7295], ["O", 0.9269, 0.7045, 0.875], ["O", 0.0464, 0.3398, 0.7847], ["O", 0.3249, 0.5331, 0.7668], ["O", 0.552, 0.3173, 0.802], ["O", 0.669, 0.1238, 0.9101], ["Al", 0.8459, 0.2818, 0.7056], ["Al", 0.2335, 0.1484, 0.8884], ["O", 0.1749, 0.0, 0.9114], ["O", 0.2679, 0.2529, 0.7754], ["Al", 0.1693, 0.6956, 0.9479], ["O", 0.0977, 0.4279, 0.8632], ["O", 0.8139, 0.1348, 0.7402], ["O", 0.7906, 0.6193, 0.9626], ["O", 0.8715, 0.6349, 0.6401], ["Al", 0.0988, 0.2718, 0.8543], ["O", 0.577, 0.0448, 0.7724], ["La", 0.2079, 0.0603, 0.7357], ["O", 0.7726, 0.3274, 0.781], ["La", 0.5089, 0.3397, 0.6803], ["O", 0.5317, 0.0111, 0.9603], ["O", 0.1915, 0.7396, 0.8244], ["O", 0.5157, 0.5141, 0.6453], ["La", 0.4985, 0.4162, 0.7605], ["O", 0.4304, 0.5326, 0.7168], ["O", 0.7009, 0.523, 0.9167], ["Al", 0.1596, 0.9986, 0.9477], ["O", 0.1775, 0.4772, 0.6861], ["O", 0.1763, 0.8522, 0.6418], ["O", 0.6977, 0.4329, 0.8606], ["O", 0.7173, 0.1754, 0.8276], ["O", 0.6686, 0.2163, 0.694], ["Al", 0.4215, 0.6664, 0.7393], ["O", 0.5844, 0.8227, 0.7468], ["Al", 0.6149, 0.1905, 0.7985], ["La", 0.5698, 0.1432, 0.8687], ["La", 0.1812, 0.6853, 0.6773], ["O", 0.6931, 0.8105, 0.9616], ["O", 0.0032, 0.5463, 0.9606], ["O", 0.4931, 0.4767, 0.9614], ["La", 0.288, 0.1471, 0.8194], ["O", 0.1773, 0.6617, 0.9118], ["O", 0.8009, 0.9424, 0.9122], ["O", 0.8197, 0.9338, 0.6937], ["Al", 0.6423, 0.6171, 0.9407], ["O", 0.6193, 0.9805, 0.6758], ["O", 0.9168, 0.4275, 0.6803], ["O", 0.7855, 0.9918, 0.7928], ["O", 0.7984, 0.1495, 0.6396], ["O", 0.5483, 0.6471, 0.9132], ["O", 0.0006, 0.9915, 0.9613], ["Al", 0.332, 0.3316, 0.9472], ["O", 0.3601, 0.7083, 0.6435], ["O", 0.0029, 0.0219, 0.6415], ["O", 0.2971, 0.8401, 0.7699], ["O", 0.9778, 0.6641, 0.7826], ["O", 0.2919, 0.3023, 0.682], ["O", 0.1386, 0.2811, 0.7302], ["Al", 0.7916, 0.0682, 0.8266], ["Al", 0.4348, 0.9108, 0.7949], ["Al", 0.8157, 0.4843, 0.6613], ["O", 0.1626, 0.8469, 0.9614], ["Al", 0.2561, 0.4018, 0.7048], ["O", 0.7217, 0.7135, 0.8216], ["La", 0.5002, 0.9909, 0.7175], ["Al", 0.1574, 0.1682, 0.6596], ["La", 0.7782, 0.5168, 0.8136], ["Al", 0.6962, 0.9865, 0.7622], ["Al", 0.6509, 0.1469, 0.6574]]}, "structure_after_r2scan": {"lattice_angstrom": [[9.567, 5.524, 0.0], [-9.567, 5.524, 0.0], [0.0, 0.0, 46.598]], "sites_fractional": [["Ga", 0.0048, 0.5002, 0.6002], ["Ga", 0.1627, 0.8327, 0.6017], ["Ga", 0.9992, 0.002, 0.6017], ["Ga", 0.1587, 0.331, 0.6027], ["Ga", 0.3319, 0.67, 0.6045], ["Ga", 0.3284, 0.1681, 0.601], ["Ga", 0.4994, 0.5027, 0.6064], ["Ga", 0.6721, 0.8356, 0.6022], ["Ga", 0.4951, 0.0017, 0.6002], ["Ga", 0.6654, 0.3319, 0.6018], ["Ga", 0.8344, 0.6598, 0.6021], ["Ga", 0.8279, 0.1644, 0.6001], ["N", 0.1695, 0.6717, 0.5878], ["N", 0.3278, 0.0006, 0.5875], ["N", 0.1649, 0.1688, 0.5876], ["N", 0.3305, 0.5002, 0.5908], ["N", 0.5025, 0.8361, 0.5893], ["N", 0.4988, 0.3355, 0.59], ["N", 0.6674, 0.6646, 0.5896], ["N", 0.834, 0.0015, 0.5875], ["N", 0.6625, 0.1667, 0.5872], ["N", 0.8333, 0.4948, 0.5877], ["N", 0.9962, 0.832, 0.5887], ["N", 0.995, 0.3287, 0.587], ["Ga", 0.168, 0.668, 0.5464], ["Ga", 0.3322, 0.9999, 0.546], ["Ga", 0.1662, 0.1672, 0.5462], ["Ga", 0.3332, 0.5002, 0.5479], ["Ga", 0.5003, 0.8333, 0.547], ["Ga", 0.5, 0.3345, 0.5472], ["Ga", 0.6665, 0.6658, 0.5473], ["Ga", 0.8335, 0.0, 0.5461], ["Ga", 0.6664, 0.1671, 0.5458], ["Ga", 0.8334, 0.4993, 0.5462], ["Ga", 0.9995, 0.8331, 0.5467], ["Ga", 0.9997, 0.3325, 0.5459], ["N", 0.0, 0.5, 0.5326], ["N", 0.1667, 0.8333, 0.5326], ["N", 0.0, 0.0, 0.5326], ["N", 0.1667, 0.3333, 0.5326], ["N", 0.3333, 0.6667, 0.5326], ["N", 0.3333, 0.1667, 0.5326], ["N", 0.5, 0.5, 0.5326], ["N", 0.6667, 0.8333, 0.5326], ["N", 0.5, 0.0, 0.5326], ["N", 0.6667, 0.3333, 0.5326], ["N", 0.8333, 0.6667, 0.5326], ["N", 0.8333, 0.1667, 0.5326], ["Ga", 0.0, 0.5, 0.4906], ["Ga", 0.1667, 0.8333, 0.4906], ["Ga", 0.0, 0.0, 0.4906], ["Ga", 0.1667, 0.3333, 0.4906], ["Ga", 0.3333, 0.6667, 0.4906], ["Ga", 0.3333, 0.1667, 0.4906], ["Ga", 0.5, 0.5, 0.4906], ["Ga", 0.6667, 0.8333, 0.4906], ["Ga", 0.5, 0.0, 0.4906], ["Ga", 0.6667, 0.3333, 0.4906], ["Ga", 0.8333, 0.6667, 0.4906], ["Ga", 0.8333, 0.1667, 0.4906], ["N", 0.1667, 0.6667, 0.4769], ["N", 0.3333, 1.0, 0.4769], ["N", 0.1667, 0.1667, 0.4769], ["N", 0.3333, 0.5, 0.4769], ["N", 0.5, 0.8333, 0.4769], ["N", 0.5, 0.3333, 0.4769], ["N", 0.6667, 0.6667, 0.4769], ["N", 0.8333, 1.0, 0.4769], ["N", 0.6667, 0.1667, 0.4769], ["N", 0.8333, 0.5, 0.4769], ["N", 0.0, 0.8333, 0.4769], ["N", 1.0, 0.3333, 0.4769], ["Ga", 0.1667, 0.6667, 0.4349], ["Ga", 0.3333, 1.0, 0.4349], ["Ga", 0.1667, 0.1667, 0.4349], ["Ga", 0.3333, 0.5, 0.4349], ["Ga", 0.5, 0.8333, 0.4349], ["Ga", 0.5, 0.3333, 0.4349], ["Ga", 0.6667, 0.6667, 0.4349], ["Ga", 0.8333, 1.0, 0.4349], ["Ga", 0.6667, 0.1667, 0.4349], ["Ga", 0.8333, 0.5, 0.4349], ["Ga", 0.0, 0.8333, 0.4349], ["Ga", 1.0, 0.3333, 0.4349], ["N", 0.0, 0.5, 0.4212], ["N", 0.1667, 0.8333, 0.4212], ["N", 0.0, 0.0, 0.4212], ["N", 0.1667, 0.3333, 0.4212], ["N", 0.3333, 0.6667, 0.4212], ["N", 0.3333, 0.1667, 0.4212], ["N", 0.5, 0.5, 0.4212], ["N", 0.6667, 0.8333, 0.4212], ["N", 0.5, 0.0, 0.4212], ["N", 0.6667, 0.3333, 0.4212], ["N", 0.8333, 0.6667, 0.4212], ["N", 0.8333, 0.1667, 0.4212], ["Ga", 0.0, 0.5, 0.3792], ["Ga", 0.1667, 0.8333, 0.3792], ["Ga", 0.0, 0.0, 0.3792], ["Ga", 0.1667, 0.3333, 0.3792], ["Ga", 0.3333, 0.6667, 0.3792], ["Ga", 0.3333, 0.1667, 0.3792], ["Ga", 0.5, 0.5, 0.3792], ["Ga", 0.6667, 0.8333, 0.3792], ["Ga", 0.5, 0.0, 0.3792], ["Ga", 0.6667, 0.3333, 0.3792], ["Ga", 0.8333, 0.6667, 0.3792], ["Ga", 0.8333, 0.1667, 0.3792], ["N", 0.1667, 0.6667, 0.3654], ["N", 0.3333, 1.0, 0.3654], ["N", 0.1667, 0.1667, 0.3654], ["N", 0.3333, 0.5, 0.3654], ["N", 0.5, 0.8333, 0.3654], ["N", 0.5, 0.3333, 0.3654], ["N", 0.6667, 0.6667, 0.3654], ["N", 0.8333, 1.0, 0.3654], ["N", 0.6667, 0.1667, 0.3654], ["N", 0.8333, 0.5, 0.3654], ["N", 0.0, 0.8333, 0.3654], ["N", 1.0, 0.3333, 0.3654], ["H", 0.3333, 1.0, 0.3436], ["H", 0.1667, 0.1667, 0.3436], ["H", 0.3333, 0.5, 0.3436], ["H", 0.5, 0.8333, 0.3436], ["H", 0.6667, 0.6667, 0.3436], ["H", 0.6667, 0.1667, 0.3436], ["H", 0.8333, 0.5, 0.3436], ["H", 0.0, 0.8333, 0.3436], ["H", 1.0, 0.3333, 0.3436], ["Ga", 0.0018, 0.5063, 0.9996], ["Ga", 0.1681, 0.8359, 0.0017], ["Ga", 0.0029, 0.0011, 0.0019], ["Ga", 0.1688, 0.3374, 0.9979], ["Ga", 0.3349, 0.6698, 0.9988], ["Ga", 0.3344, 0.1675, 0.0013], ["Ga", 0.5015, 0.4992, 0.001], ["Ga", 0.6672, 0.8278, 0.0004], ["Ga", 0.5033, 0.9981, 0.9983], ["Ga", 0.6734, 0.3322, 0.9999], ["Ga", 0.8309, 0.6639, 0.0009], ["Ga", 0.8356, 0.1633, 0.0004], ["N", 0.1678, 0.6692, 0.0143], ["N", 0.3375, 0.0016, 0.0134], ["N", 0.1676, 0.1702, 0.0143], ["N", 0.3348, 0.5025, 0.0133], ["N", 0.5034, 0.8333, 0.0133], ["N", 0.5047, 0.3318, 0.0132], ["N", 0.6657, 0.6636, 0.015], ["N", 0.8346, 0.9974, 0.0141], ["N", 0.6699, 0.1653, 0.0138], ["N", 0.8347, 0.4993, 0.0145], ["N", 0.9991, 0.832, 0.0141], ["N", 0.0012, 0.3361, 0.0118], ["Ga", 0.167, 0.6667, 0.0558], ["Ga", 0.3347, 0.0004, 0.0556], ["Ga", 0.1668, 0.168, 0.0559], ["Ga", 0.3332, 0.5007, 0.0552], ["Ga", 0.5002, 0.8333, 0.0552], ["Ga", 0.5012, 0.3334, 0.0556], ["Ga", 0.6664, 0.6664, 0.0562], ["Ga", 0.833, 0.9995, 0.056], ["Ga", 0.6667, 0.1663, 0.0555], ["Ga", 0.8336, 0.4997, 0.0559], ["Ga", 0.9996, 0.8328, 0.056], ["Ga", 0.0006, 0.3341, 0.0549], ["N", 0.0, 0.5, 0.0695], ["N", 0.1667, 0.8333, 0.0695], ["N", 0.0, 0.0, 0.0695], ["N", 0.1667, 0.3333, 0.0695], ["N", 0.3333, 0.6667, 0.0695], ["N", 0.3333, 0.1667, 0.0695], ["N", 0.5, 0.5, 0.0695], ["N", 0.6667, 0.8333, 0.0695], ["N", 0.5, 0.0, 0.0695], ["N", 0.6667, 0.3333, 0.0695], ["N", 0.8333, 0.6667, 0.0695], ["N", 0.8333, 0.1667, 0.0695], ["Ga", 0.0, 0.5, 0.1115], ["Ga", 0.1667, 0.8333, 0.1115], ["Ga", 0.0, 0.0, 0.1115], ["Ga", 0.1667, 0.3333, 0.1115], ["Ga", 0.3333, 0.6667, 0.1115], ["Ga", 0.3333, 0.1667, 0.1115], ["Ga", 0.5, 0.5, 0.1115], ["Ga", 0.6667, 0.8333, 0.1115], ["Ga", 0.5, 0.0, 0.1115], ["Ga", 0.6667, 0.3333, 0.1115], ["Ga", 0.8333, 0.6667, 0.1115], ["Ga", 0.8333, 0.1667, 0.1115], ["N", 0.1667, 0.6667, 0.1252], ["N", 0.3333, 1.0, 0.1252], ["N", 0.1667, 0.1667, 0.1252], ["N", 0.3333, 0.5, 0.1252], ["N", 0.5, 0.8333, 0.1252], ["N", 0.5, 0.3333, 0.1252], ["N", 0.6667, 0.6667, 0.1252], ["N", 0.8333, 1.0, 0.1252], ["N", 0.6667, 0.1667, 0.1252], ["N", 0.8333, 0.5, 0.1252], ["N", 0.0, 0.8333, 0.1252], ["N", 1.0, 0.3333, 0.1252], ["Ga", 0.1667, 0.6667, 0.1672], ["Ga", 0.3333, 1.0, 0.1672], ["Ga", 0.1667, 0.1667, 0.1672], ["Ga", 0.3333, 0.5, 0.1672], ["Ga", 0.5, 0.8333, 0.1672], ["Ga", 0.5, 0.3333, 0.1672], ["Ga", 0.6667, 0.6667, 0.1672], ["Ga", 0.8333, 1.0, 0.1672], ["Ga", 0.6667, 0.1667, 0.1672], ["Ga", 0.8333, 0.5, 0.1672], ["Ga", 0.0, 0.8333, 0.1672], ["Ga", 1.0, 0.3333, 0.1672], ["N", 0.0, 0.5, 0.1809], ["N", 0.1667, 0.8333, 0.1809], ["N", 0.0, 0.0, 0.1809], ["N", 0.1667, 0.3333, 0.1809], ["N", 0.3333, 0.6667, 0.1809], ["N", 0.3333, 0.1667, 0.1809], ["N", 0.5, 0.5, 0.1809], ["N", 0.6667, 0.8333, 0.1809], ["N", 0.5, 0.0, 0.1809], ["N", 0.6667, 0.3333, 0.1809], ["N", 0.8333, 0.6667, 0.1809], ["N", 0.8333, 0.1667, 0.1809], ["Ga", 0.0, 0.5, 0.2229], ["Ga", 0.1667, 0.8333, 0.2229], ["Ga", 0.0, 0.0, 0.2229], ["Ga", 0.1667, 0.3333, 0.2229], ["Ga", 0.3333, 0.6667, 0.2229], ["Ga", 0.3333, 0.1667, 0.2229], ["Ga", 0.5, 0.5, 0.2229], ["Ga", 0.6667, 0.8333, 0.2229], ["Ga", 0.5, 0.0, 0.2229], ["Ga", 0.6667, 0.3333, 0.2229], ["Ga", 0.8333, 0.6667, 0.2229], ["Ga", 0.8333, 0.1667, 0.2229], ["N", 0.1667, 0.6667, 0.2367], ["N", 0.3333, 1.0, 0.2367], ["N", 0.1667, 0.1667, 0.2367], ["N", 0.3333, 0.5, 0.2367], ["N", 0.5, 0.8333, 0.2367], ["N", 0.5, 0.3333, 0.2367], ["N", 0.6667, 0.6667, 0.2367], ["N", 0.8333, 1.0, 0.2367], ["N", 0.6667, 0.1667, 0.2367], ["N", 0.8333, 0.5, 0.2367], ["N", 0.0, 0.8333, 0.2367], ["N", 1.0, 0.3333, 0.2367], ["H", 0.3333, 1.0, 0.2586], ["H", 0.1667, 0.1667, 0.2586], ["H", 0.3333, 0.5, 0.2586], ["H", 0.5, 0.8333, 0.2586], ["H", 0.6667, 0.6667, 0.2586], ["H", 0.6667, 0.1667, 0.2586], ["H", 0.8333, 0.5, 0.2586], ["H", 0.0, 0.8333, 0.2586], ["H", 1.0, 0.3333, 0.2586], ["O", 0.2967, 0.1515, 0.6417], ["La", 0.8806, 0.5778, 0.7357], ["O", 0.0979, 0.2069, 0.8869], ["Al", 0.8919, 0.2997, 0.7638], ["O", 0.3397, 0.3251, 0.9107], ["O", 0.2709, 0.36, 0.8373], ["La", 0.5166, 0.7048, 0.6724], ["Al", 0.8422, 0.9771, 0.9473], ["O", 0.0719, 0.0617, 0.6934], ["Al", 0.0292, 0.3629, 0.6617], ["La", 0.9253, 0.8213, 0.6734], ["O", 0.8888, 0.4641, 0.9095], ["Al", 0.8234, 0.5494, 0.887], ["Al", 0.7715, 0.0053, 0.6639], ["O", 0.1915, 0.3529, 0.9587], ["O", 0.9169, 0.1918, 0.6872], ["O", 0.137, 0.9619, 0.7867], ["Al", 0.8244, 0.4989, 0.9425], ["La", 0.2793, 0.5821, 0.8226], ["Al", 0.6059, 0.7899, 0.8324], ["O", 0.4809, 0.0551, 0.6383], ["O", 0.4252, 0.927, 0.8815], ["O", 0.7344, 0.5279, 0.6913], ["Al", 0.1814, 0.3595, 0.7667], ["O", 0.454, 0.0669, 0.8174], ["Al", 0.6865, 0.1601, 0.9458], ["O", 0.3172, 0.6992, 0.9611], ["O", 0.7301, 0.611, 0.7682], ["O", 0.7098, 0.8512, 0.6412], ["La", 0.1919, 0.838, 0.8724], ["O", 0.6766, 0.3268, 0.6428], ["La", 0.9089, 0.9356, 0.8705], ["O", 0.3034, 0.1694, 0.9617], ["Al", 0.1595, 0.8134, 0.7883], ["O", 0.3585, 0.7427, 0.7107], ["O", 0.7005, 0.9497, 0.8513], ["O", 0.4909, 0.8047, 0.8076], ["O", 0.4004, 0.2191, 0.8685], ["O", 0.1449, 0.0216, 0.8568], ["O", 0.1095, 0.2821, 0.6412], ["O", 0.3334, 0.02, 0.6909], ["O", 0.0336, 0.7459, 0.7057], ["O", 0.4707, 0.6485, 0.8517], ["O", 0.8236, 0.1256, 0.9603], ["O", 0.9574, 0.9919, 0.7443], ["La", 0.5334, 0.8574, 0.9132], ["La", 0.8872, 0.8564, 0.784], ["Al", 0.9299, 0.0702, 0.7137], ["O", 0.0582, 0.4983, 0.6367], ["La", 0.0817, 0.4263, 0.9104], ["O", 0.7209, 0.3281, 0.9603], ["La", 0.5007, 0.4788, 0.8763], ["O", 0.9303, 0.3996, 0.7326], ["Al", 0.3174, 0.0103, 0.654], ["O", 0.9674, 0.1418, 0.8366], ["O", 0.4506, 0.2631, 0.7308], ["O", 0.9388, 0.7141, 0.8731], ["O", 0.0387, 0.3452, 0.7846], ["O", 0.3201, 0.5452, 0.7678], ["O", 0.5558, 0.332, 0.8022], ["O", 0.6756, 0.1309, 0.9098], ["Al", 0.8359, 0.2781, 0.7055], ["Al", 0.2374, 0.1619, 0.8882], ["O", 0.1792, 0.0112, 0.9108], ["O", 0.2697, 0.2701, 0.7768], ["Al", 0.1732, 0.704, 0.9472], ["O", 0.1023, 0.4419, 0.8622], ["O", 0.8062, 0.1338, 0.7398], ["O", 0.793, 0.6235, 0.9628], ["O", 0.8692, 0.631, 0.6402], ["Al", 0.1041, 0.2852, 0.8535], ["O", 0.5753, 0.0534, 0.7736], ["La", 0.2058, 0.0902, 0.7359], ["O", 0.7693, 0.3386, 0.7786], ["La", 0.5023, 0.3364, 0.6817], ["O", 0.5346, 0.0179, 0.9598], ["O", 0.2371, 0.7873, 0.8198], ["O", 0.5128, 0.5167, 0.6457], ["La", 0.5002, 0.4368, 0.7618], ["O", 0.4238, 0.5389, 0.7173], ["O", 0.7116, 0.5404, 0.916], ["Al", 0.1639, 0.0064, 0.9471], ["O", 0.169, 0.4695, 0.6855], ["O", 0.1776, 0.8526, 0.6419], ["O", 0.7027, 0.4452, 0.8607], ["O", 0.7285, 0.1994, 0.8265], ["O", 0.6588, 0.2161, 0.6944], ["Al", 0.4128, 0.6734, 0.7395], ["O", 0.5749, 0.8291, 0.7464], ["Al", 0.616, 0.2021, 0.7979], ["La", 0.5801, 0.1598, 0.8681], ["La", 0.1707, 0.6772, 0.6764], ["O", 0.6982, 0.8138, 0.9613], ["O", 0.007, 0.5537, 0.9602], ["O", 0.4975, 0.4835, 0.9611], ["La", 0.2954, 0.1623, 0.8191], ["O", 0.1826, 0.6771, 0.9109], ["O", 0.8059, 0.9448, 0.9118], ["O", 0.7983, 0.92, 0.6938], ["Al", 0.6473, 0.6278, 0.9408], ["O", 0.606, 0.9789, 0.6766], ["O", 0.9078, 0.418, 0.6784], ["O", 0.7836, 0.0009, 0.7933], ["O", 0.7861, 0.1438, 0.6396], ["O", 0.5496, 0.6533, 0.9135], ["O", 0.0044, 0.9969, 0.961], ["Al", 0.3362, 0.3393, 0.947], ["O", 0.3578, 0.7071, 0.6431], ["O", 0.0077, 0.0114, 0.6409], ["O", 0.3092, 0.8646, 0.7665], ["O", 0.9894, 0.6762, 0.7832], ["O", 0.2821, 0.2945, 0.6837], ["O", 0.1416, 0.2901, 0.7319], ["Al", 0.7978, 0.0877, 0.8263], ["Al", 0.4232, 0.9143, 0.7978], ["Al", 0.8065, 0.4808, 0.6618], ["O", 0.1667, 0.8547, 0.9609], ["Al", 0.2522, 0.403, 0.7053], ["O", 0.7396, 0.745, 0.826], ["La", 0.4835, 0.9906, 0.7204], ["Al", 0.1495, 0.162, 0.6603], ["La", 0.7843, 0.5233, 0.8134], ["Al", 0.6874, 0.9884, 0.7633], ["Al", 0.6401, 0.1439, 0.6583]]}, "definitions": "The barrier for holes is the channel's valence edge less the insulator's, and that for electrons is the insulator's conduction edge less the channel's. By our own rule, the glass's valence edge passes over one filled level for every 20 anions, which in oxides usually puts it 0.2 to 0.7 eV under the highest, and with nitrogen can put it further. Its conduction edge passes over up to as many empty levels that are spread over fewer than ten atoms.", "run_times": ["r²SCAN and HSE06 on the channel's crystal (4 atoms): 11 s on 16 vCPUs (Intel Xeon).", "melt, quench and vibrations of the glass with PET-MAD, 6 runs (105 atoms): 1,071 to 1,302 s each on 4 vCPUs (Intel Xeon).", "r²SCAN relaxation of the glass in the DFT code, 6 runs (105 atoms): 210 to 512 s each on 16 vCPUs (AMD EPYC, Intel Xeon).", "levels of the glass in the DFT code, once with HSE06 and twice with dielectric-dependent PBE0, 6 runs (105 atoms): 208 to 375 s each on 16 vCPUs (AMD EPYC).", "melt and quench of the insulator on the channel with PET-MAD, 10 runs (292 atoms): 674 to 2,848 s each on 16 vCPUs (AMD EPYC, Intel Xeon).", "r²SCAN relaxation of the stack in the DFT code, 10 runs (382 atoms): 507 to 1,416 s each on 16 vCPUs (AMD EPYC, Intel Xeon)."]}